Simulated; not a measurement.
{"formula": "MgMn3Rh3P4", "space_group": "P-6m2", "property": "plasma frequency and Fermi velocity", "method": {"name": "r²SCAN", "program": "The DFT code and BoltzTraP2 26.3.1", "known_error": "In our tests on 28 metals, its plasma frequencies missed the measured ones by 13% in the median and were mostly too high, most of all in the magnets Fe and FeSn, at 1.7 and 2.6 times the measured."}, "notes": ["BoltzTraP2 interpolated the bands from 400 irreducible k-points. The sums over the Fermi surface are at 300 K, without spin–orbit coupling. The plasma frequency is Drude's, unscreened. All electrons are taken to have one mean free path λ, which isn't calculated. Correlations that make electrons heavier are left out.", "These are the figures of the magnetic order that is given, and can change much with that order.", "The remaining notes are on the crystal's structure and ground state.", "r²SCAN can give a metal moments that are too large, or that the real one lacks, and can choose the wrong order."], "values": {"plasma_frequency_eV": 2.04, "rms_fermi_velocity_1e5_m_per_s": 2.27, "resistivity_times_mean_free_path_1e-16_ohm_m2": 29.4, "lowest_plasma_frequency_eV": 1.88, "highest_plasma_frequency_eV": 2.33, "resistivity_times_mean_free_path_along_best_axis_1e-16_ohm_m2": 23.7, "resistivity_times_mean_free_path_along_worst_axis_1e-16_ohm_m2": 33.3}, "structure": {"cell": {"a": 7.06, "c": 3.519}, "sites": [["Mg", "1a", 0, 0, 0], ["Mn", "3j", 0.54, 0.46, 0], ["Rh", "3k", 0.1979, 0.8021, 0.5], ["P", "1c", "1/3", "2/3", 0], ["P", "3k", 0.8215, 0.1785, 0.5]], "relaxed_in": "r²SCAN", "starting_structure": "a calculated one from the Open Quantum Materials Database"}, "ground_state": {"method": "r²SCAN", "program": "dft", "energy_above_hull_meV_per_atom": 1, "magnetic_order": "antiferromagnetic"}, "notes_on_the_results": {"notes": ["The plasma frequency is 1.88 eV in the ab plane and 2.33 along c, with a root mean square of 2.04. On their own k-mesh, these sums have 0.42 states per eV and atom at the Fermi level.", "The resistivity times λ is 33.3 × 10⁻¹⁶ Ω m² in the ab plane and 23.7 along c, with a harmonic mean of 29.4."]}, "run_times": {"this_property": ["r²SCAN single point with band energies, 7 runs (22 atoms, 7×7×7 k-mesh, spin-polarised): from 27 s (bands at 32 k-points) to 2.9 min (bands at 320 k-points) on 16 vCPUs (AMD EPYC), summing to 13 min.", "BoltzTraP2, band interpolation and Boltzmann transport, 4 runs (22 atoms, 14 bands): from 4 s (32 irreducible k-points) to 5 s (400 irreducible k-points) on 4 vCPUs (AMD EPYC), summing to 17 s.", "Together these used 3.5 vCPU-hours."]}}